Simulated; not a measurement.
{"formula": "Cu2AgAu9", "space_group": "P4/mmm", "property": "electric field gradients and quadrupole couplings", "method": {"name": "r²SCAN", "program": "dft", "known_error": "These runs use's own PAW data, which differ from the ground state's."}, "notes": ["The gradients are for atoms at rest. Vzz is the tensor's principal value of largest size. A coupling is the size of eQVzz/h, for the isotope's tabulated quadrupole moment Q (Stone, IAEA, INDC(NDS)-0833, 2021). A site's number counts its element's sites in the structure's order.", "Spin–orbit coupling is left out, which can move the gradients at and beside Au. In our tests it moved some heavy elements' by next to nothing, and Bi's in Bi₂Se₃ by over half."], "caution": "Some of these results are doubtful; see the notes after them.", "structure": {"cell": {"a": 4.046, "c": 12.135}, "sites": [["Cu", "2g", 0, 0, 0.3365], ["Ag", "1a", 0, 0, 0], ["Au", "1c", 0.5, 0.5, 0], ["Au", "2e", 0, 0.5, 0.5], ["Au", "2h", 0.5, 0.5, 0.3372], ["Au", "4i", 0, 0.5, 0.1744]], "relaxed_in": "r²SCAN", "starting_structure": "a calculated one from the Alexandria database"}, "values": {"sites": {"Cu": {"Vzz_1e21_V_per_m2": -0.02}, "Ag": {"Vzz_1e21_V_per_m2": 0.38, "asymmetry": 0.0}, "Au1": {"Vzz_1e21_V_per_m2": -3.21, "asymmetry": 0.0, "Vzz_axis": "along c", "isotope": "197Au", "quadrupole_coupling_size_MHz": 42.4, "highest_NQR_line_MHz": 21.2}, "Au2": {"Vzz_1e21_V_per_m2": -6.15, "asymmetry": 0.06, "Vzz_axis": "at right angles to c", "isotope": "197Au", "quadrupole_coupling_size_MHz": 81.4, "highest_NQR_line_MHz": 40.7}, "Au3": {"Vzz_1e21_V_per_m2": -5.57, "asymmetry": 0.0, "Vzz_axis": "along c", "isotope": "197Au", "quadrupole_coupling_size_MHz": 73.7, "highest_NQR_line_MHz": 36.8}, "Au4": {"Vzz_1e21_V_per_m2": -5.25, "asymmetry": 0.22, "Vzz_axis": "at right angles to c", "isotope": "197Au", "quadrupole_coupling_size_MHz": 69.5, "highest_NQR_line_MHz": 35.0}}}, "ground_state": {"method": "r²SCAN", "program": "dft", "energy_above_hull_meV_per_atom": 14, "magnetic_order": "none"}, "notes_on_the_results": {"notes": ["At Au1, a coarser mesh of k-points changes the gradient by 7%.", "At Au4, a coarser mesh of k-points changes the gradient by 6%.", "By Löwdin's projections in the DFT code, Au2's d orbitals hold 9.76 electrons, and dxy + dx²−y² − (dxz + dyz)/2 − dz² is +0.02, with z along the axis of Vzz; Au3's d orbitals hold 9.76 electrons, and dxy + dx²−y² − (dxz + dyz)/2 − dz² is +0.02, with z along the axis of Vzz; Au4's d orbitals hold 9.77 electrons, and dxy + dx²−y² − (dxz + dyz)/2 − dz² is +0.01, with z along the axis of Vzz. These counts move charge from anions to cations, so they compare only between sites with like neighbours, and to about 0.03 electron. A positive imbalance makes Vzz more positive, but uneven p orbitals, which aren't counted, often outweigh it.", "The gradient at Au1, Au2, Au3 and Au4 is less sure than the known error says. Those of linear gold(I) were 11 to 38% too small, and those of square-planar gold(III) up to 1.9 mm/s off, most of all where the measured one is near zero.", "At Cu and Ag, a coarser mesh of k-points may change the gradient by up to a quarter, or by 0.04 × 10²¹ V/m² where it is small.", "At Cu the asymmetry comes out as 0.00, and 63Cu's coupling and highest NQR line as 0.127 and 0.064 MHz. Only Vzz is given as a value, and it shows only that the gradient is near zero, since in a metal so small a one may be mostly the k-mesh's noise."]}, "run_times": {"this_property": ["r²SCAN single point with electric field gradients (12 atoms, 968 k-points): 2.4 min on 4 vCPUs (Intel Xeon).", "r²SCAN single point with electric field gradients on a coarser k-mesh as a check (12 atoms, 432 k-points): 50 s on 4 vCPUs (Intel Xeon).", "r²SCAN single point (12 atoms, 432 k-points): 64 s on 4 vCPUs (Intel Xeon).", "Together these used 17 vCPU-minutes."]}}